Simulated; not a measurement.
{"formula": "AlVO4", "space_group": "P-1", "property": "Seebeck coefficient against doping and temperature", "of": {"carriers": "electrons"}, "method": {"name": "Boltzmann equation at a constant relaxation time, on r²SCAN's bands with spin–orbit coupling", "program": "The DFT code and BoltzTraP2 26.3.1", "known_error": "In our only tests with gaps over 1 eV in r²SCAN, on three oxides and TiCoSb, whose gaps reach 2.2 eV, it fell short of all 14 measured coefficients, typically by a third. Our checks add no k-points between the lines that a note describes, so a value can occasionally be off by several times what they show, above all where many bands cross near an edge, as in a supercell."}, "notes": ["Each mass is that of one parabolic band with as many electrons and the same conductivity or Seebeck coefficient.", "The values without an axis are for grains of all orientations side by side. In so low a symmetry the axes are the conductivity's principal ones, which are found anew at each doping and temperature.", "While one sign of carrier conducts, the coefficient depends on how the relaxation time changes with energy, and not on its length. The second set of values has scattering in proportion to the density of states, which in doped crystals missed measurements by more, nearly always falling short, and sometimes had the wrong sign.", "Doping only moves the Fermi level in the static crystal's bands, which is crude at 10²¹ per cm³. Phonon drag and polarons are left out, and whether the crystal can be so doped or so heated isn't calculated.", "The remaining notes are on the crystal's structure and ground state.", "In our tests on thirteen oxides of pentavalent V, the gap in r²SCAN was from 13% narrower than the measured one to 30% wider, and more often wider."], "caution": "Some of these results are doubtful; see the notes after them.", "values": {"net_doping_per_cm3": [1e+18, 1e+19, 1e+20, 1e+21], "seebeck_coefficient_microvolt_per_K": {"300 K": [-811, -612, -414, -217], "600 K": [-862, -664, -465, -266], "900 K": [-888, -690, -491, -292]}, "seebeck_coefficient_with_scattering_by_density_of_states_microvolt_per_K": {"300 K": [-821, -622, -424, -228], "600 K": [-868, -670, -471, -272], "900 K": [-892, -694, -495, -296]}, "seebeck_coefficient_by_axis_microvolt_per_K": {"best conducting": {"300 K": [-818, -620, -422, -224], "600 K": [-856, -657, -459, -258], "900 K": [-875, -677, -478, -278]}, "second": {"300 K": [-803, -605, -408, -221], "600 K": [-877, -678, -480, -282], "900 K": [-901, -702, -504, -305]}, "third": {"300 K": [-796, -598, -398, -187], "600 K": [-863, -665, -467, -272], "900 K": [-911, -713, -514, -318]}}, "conductivity_over_relaxation_time_1e18_per_ohm_m_s": {"300 K": [0.0008, 0.008, 0.079, 0.74], "600 K": [0.00057, 0.0057, 0.057, 0.55], "900 K": [0.00046, 0.0046, 0.046, 0.45]}, "conductivity_over_relaxation_time_by_axis_1e18_per_ohm_m_s": {"best conducting": {"300 K": [0.0014, 0.014, 0.14, 1.3], "600 K": [0.001, 0.01, 0.1, 0.98], "900 K": [0.00078, 0.0078, 0.078, 0.76]}, "second": {"300 K": [0.00055, 0.0055, 0.054, 0.5], "600 K": [0.00042, 0.0042, 0.042, 0.41], "900 K": [0.00037, 0.0037, 0.037, 0.36]}, "third": {"300 K": [0.00044, 0.0043, 0.043, 0.38], "600 K": [0.00027, 0.0027, 0.027, 0.26], "900 K": [0.00024, 0.0024, 0.024, 0.23]}}, "fermi_level_above_the_conduction_band_bottom_eV": {"300 K": [-0.2, -0.14, -0.08, -0.02], "600 K": [-0.44, -0.32, -0.2, -0.08], "900 K": [-0.69, -0.51, -0.33, -0.15]}, "conductivity_mass_in_electron_masses": {"300 K": [35, 35, 36, 38], "600 K": [49, 49, 50, 51], "900 K": [61, 61, 61, 63]}, "seebeck_mass_in_electron_masses": {"300 K": [12, 12, 12, 11], "600 K": [8.7, 8.7, 8.7, 8.4], "900 K": [7.1, 7.1, 7.1, 6.9]}, "highest_power_factor_over_relaxation_time_1e10_W_per_m_K2_s": {"300 K": 3.5, "600 K": 3.9, "900 K": 3.8}, "doping_at_that_power_factor_per_cm3": {"300 K": 1e+21, "600 K": 1e+21, "900 K": 1e+21}, "seebeck_coefficient_at_that_power_factor_microvolt_per_K": {"300 K": -217, "600 K": -266, "900 K": -292}, "gap_of_these_bands_eV": 3.49}, "structure": {"cell": {"a": 6.523, "b": 7.744, "c": 9.12, "alpha": 96.21, "beta": 107.21, "gamma": 101.43}, "sites": [["Al", "2i", 0.0372, 0.1926, 0.4924], ["Al", "2i", 0.2509, 0.8003, 0.0918], ["Al", "2i", 0.4609, 0.383, 0.7101], ["V", "2i", 0.0029, 0.4963, 0.7552], ["V", "2i", 0.196, 0.1002, 0.8438], ["V", "2i", 0.4831, 0.1997, 0.3751], ["O", "2i", 0.0426, 0.2007, 0.9255], ["O", "2i", 0.0492, 0.0233, 0.6427], ["O", "2i", 0.0492, 0.349, 0.3522], ["O", "2i", 0.1553, 0.3684, 0.6741], ["O", "2i", 0.1594, 0.5976, 0.9319], ["O", "2i", 0.2486, 0.6353, 0.2365], ["O", "2i", 0.2529, 0.7972, 0.5326], ["O", "2i", 0.2577, 0.935, 0.9342], ["O", "2i", 0.3546, 0.2267, 0.5239], ["O", "2i", 0.3582, 0.0093, 0.246], ["O", "2i", 0.4562, 0.2427, 0.8612], ["O", "2i", 0.4778, 0.3818, 0.2852]], "relaxed_in": "r²SCAN", "starting_structure": "a calculated one from the Materials Project"}, "ground_state": {"method": "r²SCAN", "program": "dft", "energy_above_hull_meV_per_atom": 0, "magnetic_order": "none"}, "notes_on_the_results": {"notes": ["The electrons are so heavy that they may hop rather than move in bands, which the calculation assumes.", "The bands have a gap of 3.49 eV, against a gap of 3.49 eV without spin–orbit coupling.", "Within 0.3 eV of their bottom, the conduction bands have minima at the zone-boundary point k = (0, 0.5, −0.5) (one valley), at the zone-boundary point k = (0, 0.5, −0.5) (one valley, 0.03 eV higher), at the zone-boundary point k = (0, 0.5, −0.5) (one valley, 0.08 eV higher), at the zone-boundary point k = (−0.5, 0.5, 0.5) (one valley, 0.14 eV higher) and further off at other points. Here k is in the reciprocal axes of the conventional cell. Valleys with a barrier of under 15 meV between them count as one. Where two bands cross, the interpolation can make the crossing look like a valley.", "The sums count the calculated bands' states within 1.2 eV of the band edges, with BoltzTraP2's limit on the Fermi function's argument (fd._FD_XMAX) set to 60. For the second set, our script finds the mean squared velocity at each energy in bins of 0.005 meV, on up to eight randomly shifted k-meshes.", "BoltzTraP2 interpolated the bands from 740 k-points that symmetry leaves distinct, and misses further points near the edges by about 1 meV. The crystal's lattice planes lie up to 8.6 Å apart, so each k-point near a band edge was put on a line of 16 across the zone, at right angles to those planes. As a check, the sums were repeated with lines of half as many, and with a Fourier series that is smoother from one line to the next, each time with other random shifts. That changes the given tables of Seebeck coefficients and conductivities by 2% or less, with a coefficient's size taken as at least 86 μV/K and at most 500.", "The highest power factor is sought among the dopings of 10¹⁷ to 10²¹ per cm³ that give the coefficient the carriers' own sign, and leave the Fermi level within 0.5 eV of the gap. At 300, 600 and 900 K it is still rising at one of those limits."]}, "run_times": {"this_property": ["r²SCAN+SOC single point with band energies, 7 runs (36 atoms, 24 k-points): from 70 s (bands at 50 k-points) to 4.4 min (bands at 130 k-points) on 16 vCPUs, summing to 17 min.", "BoltzTraP2, band interpolation and Boltzmann transport, 3 runs (36 atoms, 31 bands): from 40 s (372 irreducible k-points) to 54 s (740 irreducible k-points) on 4 vCPUs (AMD EPYC), summing to 2.5 min.", "BoltzTraP2, band interpolation and search for valleys (36 atoms, 31 bands, 96 irreducible k-points): 2 s on 4 vCPUs (AMD EPYC).", "Together these used 4.7 vCPU-hours."]}}